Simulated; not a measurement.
{"formula": "Cu3NiBr8", "space_group": "C2/m", "property": "Bader charges", "method": {"name": "r²SCAN+U+rVV10 (U = 3 eV on Cu and 2.4 eV on Ni), with Bader's analysis of the density", "program": "our DFT code", "known_error": "In our tests on over 100 crystals, our DFT code's and VASP's mean charges of an element differed by 0.01 e in the median, and by about 0.3 e at most, in perchlorates, where our DFT code's match a calculation with all the electrons."}, "notes": ["Sites are numbered by element in the order of the structure's list, and are given only where an element's atoms differ by 0.05 e or more.", "A Bader charge is not an oxidation state: in a salt it's usually smaller, and in an alloy it also counts how the atoms share the space.", "Our own script averages the atoms' charges, and gives any maximum of the density on a bond between two like atoms of a non-metal or metalloid to those atoms.", "The remaining notes are on the crystal's structure and ground state.", "In our tests on five chlorides and bromides, the gap in r²SCAN with a U was up to 1.5 eV too narrow.", "r²SCAN+U+rVV10 can choose the wrong magnetic order, or give one to a crystal that really has none.", "Where Cu is beyond divalent, the gap and the moments can be false: r²SCAN with a U gave both to LaCuO₃, whose films are paramagnetic metals (Wang et al., arXiv:2504.07369, 2025)."], "caution": "The crystal's structure or ground state is in some doubt; see the notes after the results.", "structure": {"cell": {"a": 13.582, "b": 7.053, "c": 7.185, "beta": 122.08}, "sites": [["Cu", "2a", 0, 0, 0], ["Cu", "4e", 0.25, 0.25, 0], ["Ni", "2b", 0, 0.5, 0], ["Br", "4i", 0.2583, 0, 0.2397], ["Br", "4i", 0.2652, 0, 0.7759], ["Br", "8j", 0.005, 0.2437, 0.2445]], "relaxed_in": "r²SCAN+U+rVV10 (U = 3 eV on Cu and 2.4 eV on Ni)", "starting_structure": "a calculated one from the Alexandria database"}, "values": {"mean_charges_e": {"Cu": 0.82, "Ni": 1.01, "Br": -0.43}, "charges_of_unlike_sites_e": {"Br1": -0.4, "Br2": -0.4, "Br3": -0.47}, "mean_basin_volumes_Å3": {"Cu": 11.8, "Ni": 11.2, "Br": 30.6}}, "ground_state": {"method": "r²SCAN+U+rVV10", "program": "our DFT code", "energy_above_hull_meV_per_atom": 15, "magnetic_order": "antiferromagnetic"}, "notes_on_the_results": {"notes": ["The remaining notes are on the crystal's structure and ground state.", "In its magnetic order, a distortion shifts atoms by up to 0.01 Å, which is averaged out in the structure that is given."]}, "run_times": {"this_property": ["Our DFT code, r²SCAN+U+rVV10 single point with Bader charges (24 atoms, 64 k-points, spin-polarised): 2.1 min on 16 vCPUs (Intel Xeon)."]}}